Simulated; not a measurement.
{"formula": "Ca3GaN3", "space_group": "P6_3/m", "property": "Seebeck coefficient against doping and temperature", "of": {"carriers": "holes"}, "method": {"name": "Boltzmann equation at a constant relaxation time, on HSE06's bands with spin–orbit coupling, as our own script fitted them to its levels and r²SCAN's", "program": "The DFT code and BoltzTraP2 26.3.1", "known_error": "In our only tests with gaps over 1 eV in r²SCAN, on three oxides and TiCoSb, whose gaps reach 2.2 eV, it fell short of all 14 measured coefficients, typically by a third."}, "notes": ["BoltzTraP2 interpolated the bands from 70 k-points that symmetry leaves distinct, and misses further points near the edges by about 3 meV.", "Each mass is that of one parabolic band with as many holes and the same conductivity or Seebeck coefficient.", "The values without an axis are for grains of all orientations side by side.", "While one sign of carrier conducts, the coefficient depends on how the relaxation time changes with energy, and not on its length. The second set of values has scattering in proportion to the density of states, which in doped crystals missed measurements by more, nearly always falling short, and sometimes had the wrong sign.", "Doping only moves the Fermi level in the static crystal's bands, which is crude at 10²¹ per cm³. Phonon drag and polarons are left out, and whether the crystal can be so doped or so heated isn't calculated.", "The remaining notes are on the crystal's structure and ground state.", "The gap in r²SCAN is typically 20 to 30% too narrow, by our tests."], "caution": "Some of these results are doubtful; see the notes after them.", "structure": {"cell": {"a": 7.157, "c": 5.05}, "sites": [["Ca", "6h", 0.3515, 0.069, 0.25], ["Ga", "2c", "1/3", "2/3", 0.25], ["N", "6h", 0.0832, 0.6934, 0.25]], "relaxed_in": "r²SCAN", "starting_structure": "a calculated one from the Materials Project"}, "values": {"net_doping_per_cm3": [1e+18, 1e+19, 1e+20, 1e+21], "seebeck_coefficient_microvolt_per_K": {"300 K": [672, 474, 276, 91], "600 K": [735, 536, 338, 144], "900 K": [776, 577, 379, 185]}, "seebeck_coefficient_with_scattering_by_density_of_states_microvolt_per_K": {"300 K": [664, 466, 268, 70], "600 K": [710, 511, 312, 110], "900 K": [739, 540, 342, 141]}, "seebeck_coefficient_by_axis_microvolt_per_K": {"a": {"300 K": [682, 484, 287, 106], "600 K": [747, 549, 350, 152], "900 K": [783, 585, 386, 190]}, "c": {"300 K": [668, 470, 271, 84], "600 K": [729, 530, 332, 139], "900 K": [772, 574, 375, 182]}}, "conductivity_over_relaxation_time_1e18_per_ohm_m_s": {"300 K": [0.017, 0.17, 1.7, 17], "600 K": [0.016, 0.16, 1.6, 15], "900 K": [0.013, 0.13, 1.3, 12]}, "conductivity_over_relaxation_time_by_axis_1e18_per_ohm_m_s": {"a": {"300 K": [0.0074, 0.074, 0.74, 8.3], "600 K": [0.0076, 0.076, 0.76, 7.6], "900 K": [0.0066, 0.066, 0.65, 6.1]}, "c": {"300 K": [0.036, 0.36, 3.6, 33], "600 K": [0.032, 0.32, 3.2, 29], "900 K": [0.026, 0.26, 2.5, 23]}}, "fermi_level_below_the_valence_band_top_eV": {"300 K": [-0.15, -0.09, -0.03, 0.08], "600 K": [-0.34, -0.22, -0.1, 0.05], "900 K": [-0.55, -0.37, -0.19, 0.01]}, "conductivity_mass_in_electron_masses": {"300 K": [1.7, 1.7, 1.7, 1.7], "600 K": [1.8, 1.8, 1.8, 1.9], "900 K": [2.2, 2.2, 2.2, 2.4]}, "seebeck_mass_in_electron_masses": {"300 K": [4.0, 4.0, 3.9, 3.2], "600 K": [3.2, 3.2, 3.2, 2.9], "900 K": [3.0, 3.0, 2.9, 2.8]}, "highest_power_factor_over_relaxation_time_1e10_W_per_m_K2_s": {"300 K": 17, "600 K": 31, "900 K": 40}, "doping_at_that_power_factor_per_cm3": {"300 K": 4e+20, "600 K": 7e+20, "900 K": 1e+21}, "seebeck_coefficient_at_that_power_factor_microvolt_per_K": {"300 K": 166, "600 K": 175, "900 K": 185}, "gap_of_these_bands_eV": 1.86}, "ground_state": {"method": "r²SCAN", "program": "dft", "energy_above_hull_meV_per_atom": 0, "magnetic_order": "none"}, "notes_on_the_results": {"notes": ["The bands are r²SCAN's, corrected by a fit to HSE06's own levels at 39 k-points. Near the edges the fit misses a point that is left out of it by about 3 meV, on average.", "The bands have a gap of 1.86 eV, against a gap of 1.30 eV in r²SCAN with spin–orbit coupling.", "Within 0.3 eV of their top, the valence bands have maxima at M (one valley), at M (3 valleys, 0.06 eV lower) and at M (3 valleys, 0.28 eV lower). Valleys with a barrier of under 15 meV between them count as one.", "The highest power factor is sought among the dopings of 10¹⁷ to 10²¹ per cm³ that give the coefficient the carriers' own sign, and leave the Fermi level within 0.5 eV of the gap. At 900 K it is still rising at one of those limits.", "The remaining notes are on the crystal's structure and ground state.", "Learned potentials relaxed some other structures of this formula and put them higher, and DFT didn't calculate them, so one may still be lower."]}, "run_times": {"this_property": ["r²SCAN+SOC single point with band energies, 5 runs (14 atoms, 80 k-points): from 6 s (bands at 4 k-points) to 22 s (bands at 74 k-points) on 16 vCPUs (AMD EPYC), summing to 56 s.", "Gaussian-process model of a hybrid's correction to the bands, 3 runs: 1 to 2 s each on 4 vCPUs (AMD EPYC), summing to 4 s.", "HSE06+SOC single point with band energies, 3 runs (14 atoms, 36 k-points, light settings): from 1.8 min (bands at 9 k-points) to 2.3 min (bands at 12 k-points) on 16 vCPUs (AMD EPYC), summing to 6.0 min.", "BoltzTraP2, band interpolation and Boltzmann transport (14 atoms, 13 bands, 70 irreducible k-points): 6 s on 4 vCPUs (AMD EPYC).", "BoltzTraP2, band interpolation and search for valleys (14 atoms, 13 bands, 70 irreducible k-points): 3 s on 4 vCPUs (AMD EPYC).", "Together these used 1.9 vCPU-hours."]}}